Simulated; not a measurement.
{"material": "amorphous Ge₀.₆Si₀.₄O₂ on Si", "family": "amorphous insulators on silicon, germanium and other cubic channels", "design": {"channel": "Si", "host": "Ge", "guest": "Si", "share": 0.4, "nitrogen": 0}, "what": "one periodic stack of amorphous Ge₀.₆Si₀.₄O₂ and Si(001), with two interfaces", "formula": "Ge25O100Si105", "method": "A stack is periodic, with two abrupt interfaces on Si(001), and has no native oxide, interlayer, hydrogen or fixed charge. The insulator has just enough extra anions to take the electrons of the faces' cut bonds. The insulator was melted and quenched between the faces by the learned potential PET-MAD, with every mass set to 25 u, under restraints that keep the channel whole, its back bonds free of anions, the anions apart and the film unpolarised. Then r²SCAN relaxed it for up to about eight steps at one k-point, with the channel's inner planes held, and lined up the two sides by the potentials at their atoms. The insulator's edges are medians over 6 cells of the glass alone, which PET-MAD quenched and r²SCAN relaxed. They are from PBE0 with 1/ε∞ of exact exchange, in one snapshot of PET-MAD's zero-point and 300 K vibrations. The channel's edges are HSE06's at r²SCAN's lattice, with the valence edge raised as spin–orbit coupling raises r²SCAN's. The code is our DFT code, but for the channel's lattice and spin–orbit shift and the glass's ε∞, which are VASP's.", "check_against_measurements": {"summary": "This method failed its check, against internal photoemission from one group on 12 channels and photoemission from seven groups on silicon. Between channels, a change in the insulator's conduction edge over the channel's valence edge was 0.68 eV off (root mean square), where 0.5 was allowed and predicting no change gives 0.70. A change of insulator was 0.69 eV off for electrons, against 0.64, and 0.87 for holes, against 0.92. Without silica, both were about twice as far off as predicting no change. Against internal photoemission, the conduction edges of insulators other than silica lay 0.5 eV too low on silicon, on average, and 0.5 eV too high on germanium. Barriers for holes were 0.7 eV too high on average, and Al₂O₃'s and HfO₂'s on silicon 0.9 to 2.3 eV too high. Nine of the alloy channels weren't compared, SiGe among them. The channel's gap, which the barrier for electrons subtracts, is unchecked, as are the density, the permittivity and the bonds.", "properties": {}}, "caveats": ["The potential feels no long-range field, and it sets where the ions near the interface end up, and so the interface's dipole. Melting eight pairs again in r²SCAN moved their mean barriers by up to 0.7 eV, and the standard errors leave that out.", "A stack has a gap if r²SCAN gives it over 0.3 eV at its one k-point. The others are averaged in, and the mean is unsound if they are the majority.", "By our own rule, a cell is partly crystallised if its cations' strongest Bragg peak is over half a perfect crystal's. Glassy ones have 0.15 to 0.4 of it, and some lie between.", "The hybrid's gaps of these glasses can miss those of real films by about 2 eV either way. Silica's is 9.9 eV against a measured 8.9 (Afanas'ev and Stesmans, 2000)."], "this_stack": {"electron_barrier_ev": null, "hole_barrier_ev": null, "r2scan_gap_at_one_k_point_ev": 0.131}, "mean_of_all_stacks": {"electron_barrier_ev": null, "hole_barrier_ev": null, "percent_with_a_gap": 0.0}, "partly_crystallised": false, "strongest_bragg_peak_of_the_cations": 0.237, "mean_atom_of_the_channel_faces": {"bonds_to_insulator_anions": 2.125, "bonds_to_insulator_cations": 0.0, "bonds_along_the_face": 0.0, "share_with_under_four_bonds": 0.0}, "largest_force_left_ev_angstrom": 0.099, "quench_ps": 14.1, "structure_from_learned_potential": {"lattice_angstrom": [[10.88, 0.0, 0.0], [0.0, 10.88, 0.0], [0.0, 0.0, 32.953]], "sites_fractional": [["Si", 0.0005, 0.0219, 0.4125], ["Si", 0.2095, 0.2264, 0.4128], ["Si", 0.9773, 0.4835, 0.4024], ["Si", 0.2473, 0.822, 0.4417], ["Si", 0.4691, 0.9855, 0.4134], ["Si", 0.7812, 0.2713, 0.4082], ["Si", 0.5558, 0.5147, 0.4203], ["Si", 0.7483, 0.7313, 0.4092], ["Si", 0.1242, 0.3704, 0.3681], ["Si", 0.3627, 0.1246, 0.3729], ["Si", 0.1236, 0.8709, 0.3799], ["Si", 0.4012, 0.601, 0.3745], ["Si", 0.6256, 0.3718, 0.3714], ["Si", 0.8754, 0.1261, 0.367], ["Si", 0.6264, 0.8808, 0.3755], ["Si", 0.8713, 0.6245, 0.364], ["Si", 0.0003, 0.2494, 0.3272], ["Si", 0.2431, 0.9943, 0.3323], ["Si", 0.0064, 0.7537, 0.3312], ["Si", 0.2561, 0.5008, 0.3319], ["Si", 0.4945, 0.2474, 0.3319], ["Si", 0.7459, 0.9984, 0.3303], ["Si", 0.5022, 0.7494, 0.3334], ["Si", 0.7446, 0.4951, 0.3276], ["Si", 0.125, 0.125, 0.2889], ["Si", 0.375, 0.375, 0.2889], ["Si", 0.125, 0.625, 0.2889], ["Si", 0.375, 0.875, 0.2889], ["Si", 0.625, 0.125, 0.2889], ["Si", 0.875, 0.375, 0.2889], ["Si", 0.625, 0.625, 0.2889], ["Si", 0.875, 0.875, 0.2889], ["Si", 0.0, 0.0, 0.2476], ["Si", 0.25, 0.25, 0.2476], ["Si", 0.0, 0.5, 0.2476], ["Si", 0.25, 0.75, 0.2476], ["Si", 0.5, 0.0, 0.2476], ["Si", 0.75, 0.25, 0.2476], ["Si", 0.5, 0.5, 0.2476], ["Si", 0.75, 0.75, 0.2476], ["Si", 0.125, 0.375, 0.2063], ["Si", 0.375, 0.125, 0.2063], ["Si", 0.125, 0.875, 0.2063], ["Si", 0.375, 0.625, 0.2063], ["Si", 0.625, 0.375, 0.2063], ["Si", 0.875, 0.125, 0.2063], ["Si", 0.625, 0.875, 0.2063], ["Si", 0.875, 0.625, 0.2063], ["Si", 0.0, 0.25, 0.1651], ["Si", 0.25, 0.0, 0.1651], ["Si", 0.0, 0.75, 0.1651], ["Si", 0.25, 0.5, 0.1651], ["Si", 0.5, 0.25, 0.1651], ["Si", 0.75, 0.0, 0.1651], ["Si", 0.5, 0.75, 0.1651], ["Si", 0.75, 0.5, 0.1651], ["Si", 0.125, 0.125, 0.1238], ["Si", 0.375, 0.375, 0.1238], ["Si", 0.125, 0.625, 0.1238], ["Si", 0.375, 0.875, 0.1238], ["Si", 0.625, 0.125, 0.1238], ["Si", 0.875, 0.375, 0.1238], ["Si", 0.625, 0.625, 0.1238], ["Si", 0.875, 0.875, 0.1238], ["Si", 0.0018, 0.0001, 0.0818], ["Si", 0.2515, 0.2492, 0.08], ["Si", 0.0045, 0.4961, 0.0803], ["Si", 0.2421, 0.7565, 0.0839], ["Si", 0.5049, 0.9965, 0.0821], ["Si", 0.7508, 0.2452, 0.0836], ["Si", 0.5019, 0.4976, 0.0821], ["Si", 0.7438, 0.7481, 0.0829], ["Si", 0.1298, 0.3708, 0.035], ["Si", 0.3829, 0.1214, 0.0405], ["Si", 0.1212, 0.8742, 0.0385], ["Si", 0.3699, 0.632, 0.0468], ["Si", 0.6197, 0.3575, 0.0417], ["Si", 0.8663, 0.1144, 0.0419], ["Si", 0.6262, 0.871, 0.0387], ["Si", 0.859, 0.6136, 0.0432], ["Si", 0.965, 0.2574, 0.0005], ["Si", 0.2729, 0.9854, 0.9997], ["Si", 0.9592, 0.7624, 0.0055], ["Si", 0.2796, 0.5021, 0.9998], ["Si", 0.5403, 0.2011, 0.9961], ["Si", 0.7554, 0.984, 0.9931], ["Si", 0.4672, 0.7703, 0.0023], ["Si", 0.7571, 0.4613, 0.0003], ["O", 0.1961, 0.2033, 0.6198], ["Ge", 0.6031, 0.1153, 0.5809], ["O", 0.1434, 0.2765, 0.9078], ["O", 0.0532, 0.5289, 0.8996], ["Ge", 0.6729, 0.4785, 0.5073], ["O", 0.0683, 0.3825, 0.8325], ["Ge", 0.1021, 0.6366, 0.9343], ["O", 0.8391, 0.7656, 0.447], ["O", 0.4278, 0.2837, 0.8787], ["Si", 0.1496, 0.3203, 0.4968], ["O", 0.8682, 0.367, 0.9861], ["Si", 0.2528, 0.2317, 0.6638], ["O", 0.5755, 0.4498, 0.4647], ["O", 0.1744, 0.4654, 0.5075], ["O", 0.0369, 0.4807, 0.717], ["O", 0.5783, 0.1394, 0.5288], ["Ge", 0.2854, 0.9086, 0.5295], ["O", 0.3126, 0.7616, 0.5498], ["O", 0.6653, 0.2289, 0.8829], ["Ge", 0.3722, 0.7121, 0.5964], ["O", 0.2349, 0.0754, 0.9618], ["Ge", 0.5367, 0.4627, 0.7836], ["O", 0.0993, 0.834, 0.8415], ["O", 0.7768, 0.8563, 0.6419], ["O", 0.232, 0.2946, 0.4562], ["Ge", 0.8899, 0.1916, 0.6098], ["Ge", 0.8207, 0.9697, 0.4937], ["Ge", 0.1322, 0.5938, 0.4799], ["O", 0.379, 0.6677, 0.6955], ["Si", 0.9933, 0.6055, 0.6954], ["O", 0.4754, 0.3183, 0.7669], ["O", 0.5532, 0.4417, 0.8355], ["Si", 0.5287, 0.194, 0.9], ["Si", 0.8413, 0.9707, 0.6665], ["O", 0.2041, 0.9996, 0.564], ["Ge", 0.7365, 0.5715, 0.7205], ["O", 0.3027, 0.1056, 0.6838], ["O", 0.204, 0.3919, 0.765], ["O", 0.7935, 0.5831, 0.5026], ["O", 0.369, 0.3237, 0.6595], ["O", 0.4944, 0.8352, 0.8284], ["Ge", 0.0368, 0.3766, 0.8837], ["O", 0.0317, 0.5518, 0.4418], ["O", 0.9884, 0.275, 0.7563], ["O", 0.9168, 0.8677, 0.8953], ["O", 0.1147, 0.04, 0.7317], ["O", 0.1064, 0.7033, 0.694], ["Si", 0.8728, 0.1932, 0.7716], ["O", 0.2077, 0.8995, 0.4826], ["O", 0.7529, 0.4532, 0.6855], ["Si", 0.2599, 0.0286, 0.7229], ["Si", 0.4348, 0.4265, 0.8649], ["Ge", 0.8501, 0.2462, 0.4973], ["O", 0.4126, 0.4452, 0.9825], ["O", 0.6021, 0.9575, 0.5892], ["O", 0.0446, 0.8336, 0.7672], ["O", 0.6318, 0.6771, 0.7016], ["O", 0.7274, 0.0536, 0.6813], ["Si", 0.5437, 0.0293, 0.4975], ["Ge", 0.4705, 0.1558, 0.7716], ["O", 0.1513, 0.2854, 0.6946], ["Ge", 0.2515, 0.7561, 0.6817], ["O", 0.0032, 0.2934, 0.4898], ["Si", 0.5051, 0.289, 0.6432], ["O", 0.9242, 0.9891, 0.4534], ["O", 0.328, 0.0832, 0.7637], ["O", 0.7319, 0.5646, 0.605], ["O", 0.8836, 0.333, 0.8878], ["Ge", 0.8249, 0.4794, 0.6385], ["O", 0.524, 0.8792, 0.6719], ["O", 0.9024, 0.3402, 0.6291], ["O", 0.8771, 0.6506, 0.7239], ["O", 0.7482, 0.9817, 0.9423], ["O", 0.7586, 0.3508, 0.5236], ["O", 0.0363, 0.6874, 0.5087], ["O", 0.1394, 0.7815, 0.9162], ["O", 0.2685, 0.7831, 0.6296], ["O", 0.6457, 0.0986, 0.9972], ["O", 0.4959, 0.0486, 0.8926], ["O", 0.6415, 0.6363, 0.4244], ["O", 0.5161, 0.229, 0.9481], ["O", 0.8594, 0.8448, 0.5245], ["O", 0.5099, 0.6895, 0.9629], ["Ge", 0.1195, 0.1315, 0.9297], ["O", 0.2268, 0.579, 0.9611], ["Ge", 0.8819, 0.7115, 0.4957], ["O", 0.574, 0.3978, 0.6203], ["O", 0.8225, 0.2292, 0.8168], ["Si", 0.6625, 0.1553, 0.7091], ["O", 0.4015, 0.5565, 0.6004], ["O", 0.593, 0.2524, 0.6809], ["O", 0.2802, 0.7959, 0.7893], ["O", 0.6632, 0.9451, 0.4861], ["O", 0.7609, 0.2168, 0.7398], ["O", 0.2509, 0.6771, 0.4566], ["O", 0.3692, 0.8752, 0.9864], ["Ge", 0.1826, 0.4728, 0.81], ["O", 0.9209, 0.9182, 0.704], ["Si", 0.8038, 0.9663, 0.8972], ["O", 0.1089, 0.0158, 0.8939], ["O", 0.5373, 0.1021, 0.8166], ["Si", 0.9975, 0.957, 0.7443], ["O", 0.84, 0.1038, 0.5215], ["O", 0.3846, 0.8671, 0.4286], ["O", 0.4974, 0.0736, 0.4529], ["O", 0.9277, 0.0625, 0.6397], ["Si", 0.1377, 0.7685, 0.7994], ["O", 0.9853, 0.6649, 0.9686], ["O", 0.2869, 0.8861, 0.7114], ["Ge", 0.5522, 0.9727, 0.8483], ["O", 0.6707, 0.4962, 0.9605], ["O", 0.1218, 0.6199, 0.8024], ["O", 0.7366, 0.1865, 0.5963], ["O", 0.543, 0.7288, 0.605], ["O", 0.8636, 0.0958, 0.8825], ["O", 0.4348, 0.9545, 0.5194], ["O", 0.7625, 0.2123, 0.4533], ["Ge", 0.5154, 0.5324, 0.9519], ["Ge", 0.6195, 0.8558, 0.6297], ["Ge", 0.5693, 0.5395, 0.5954], ["Si", 0.0936, 0.3549, 0.7333], ["O", 0.5598, 0.0831, 0.7352], ["O", 0.9113, 0.0476, 0.7719], ["O", 0.4867, 0.1755, 0.6111], ["O", 0.9978, 0.1821, 0.5708], ["O", 0.8733, 0.3863, 0.4185], ["O", 0.2112, 0.239, 0.5324], ["O", 0.8707, 0.8743, 0.9934], ["O", 0.6822, 0.5014, 0.7651], ["O", 0.6997, 0.9282, 0.8639], ["O", 0.1103, 0.1187, 0.4245], ["O", 0.3066, 0.4687, 0.844], ["O", 0.9475, 0.5807, 0.6492], ["O", 0.566, 0.5273, 0.5421], ["O", 0.4633, 0.5162, 0.9031], ["Ge", 0.1547, 0.1511, 0.5725], ["Si", 0.8056, 0.2233, 0.8658], ["Ge", 0.502, 0.7679, 0.7111], ["O", 0.4398, 0.5945, 0.7818], ["Si", 0.0636, 0.8752, 0.8863], ["Ge", 0.4363, 0.7614, 0.7834], ["O", 0.9978, 0.1644, 0.9627]]}, "structure_after_r2scan": {"lattice_angstrom": [[10.88, 0.0, 0.0], [0.0, 10.88, 0.0], [0.0, 0.0, 32.953]], "sites_fractional": [["Si", 0.0035, 0.0295, 0.4124], ["Si", 0.2115, 0.2336, 0.4123], ["Si", 0.9787, 0.4904, 0.4018], ["Si", 0.2516, 0.8343, 0.4417], ["Si", 0.4737, 0.9959, 0.4133], ["Si", 0.7847, 0.2787, 0.409], ["Si", 0.5581, 0.5222, 0.4207], ["Si", 0.749, 0.7383, 0.4087], ["Si", 0.1249, 0.3757, 0.3681], ["Si", 0.3643, 0.1309, 0.3728], ["Si", 0.1257, 0.8766, 0.3799], ["Si", 0.3973, 0.6088, 0.3756], ["Si", 0.6258, 0.3757, 0.3719], ["Si", 0.8751, 0.1308, 0.3673], ["Si", 0.6278, 0.8872, 0.3756], ["Si", 0.8709, 0.6297, 0.364], ["Si", 0.0021, 0.2519, 0.3274], ["Si", 0.2455, 0.998, 0.3323], ["Si", 0.0083, 0.7562, 0.3312], ["Si", 0.2576, 0.504, 0.3319], ["Si", 0.4966, 0.2501, 0.3316], ["Si", 0.7481, 0.001, 0.33], ["Si", 0.5035, 0.7523, 0.3338], ["Si", 0.746, 0.4976, 0.3279], ["Si", 0.125, 0.125, 0.2889], ["Si", 0.375, 0.375, 0.2889], ["Si", 0.125, 0.625, 0.2889], ["Si", 0.375, 0.875, 0.2889], ["Si", 0.625, 0.125, 0.2889], ["Si", 0.875, 0.375, 0.2889], ["Si", 0.625, 0.625, 0.2889], ["Si", 0.875, 0.875, 0.2889], ["Si", 0.0, 0.0, 0.2476], ["Si", 0.25, 0.25, 0.2476], ["Si", 0.0, 0.5, 0.2476], ["Si", 0.25, 0.75, 0.2476], ["Si", 0.5, 0.0, 0.2476], ["Si", 0.75, 0.25, 0.2476], ["Si", 0.5, 0.5, 0.2476], ["Si", 0.75, 0.75, 0.2476], ["Si", 0.125, 0.375, 0.2063], ["Si", 0.375, 0.125, 0.2063], ["Si", 0.125, 0.875, 0.2063], ["Si", 0.375, 0.625, 0.2063], ["Si", 0.625, 0.375, 0.2063], ["Si", 0.875, 0.125, 0.2063], ["Si", 0.625, 0.875, 0.2063], ["Si", 0.875, 0.625, 0.2063], ["Si", 0.0, 0.25, 0.1651], ["Si", 0.25, 0.0, 0.1651], ["Si", 0.0, 0.75, 0.1651], ["Si", 0.25, 0.5, 0.1651], ["Si", 0.5, 0.25, 0.1651], ["Si", 0.75, 0.0, 0.1651], ["Si", 0.5, 0.75, 0.1651], ["Si", 0.75, 0.5, 0.1651], ["Si", 0.125, 0.125, 0.1238], ["Si", 0.375, 0.375, 0.1238], ["Si", 0.125, 0.625, 0.1238], ["Si", 0.375, 0.875, 0.1238], ["Si", 0.625, 0.125, 0.1238], ["Si", 0.875, 0.375, 0.1238], ["Si", 0.625, 0.625, 0.1238], ["Si", 0.875, 0.875, 0.1238], ["Si", 0.0012, 0.0012, 0.0818], ["Si", 0.2507, 0.251, 0.0802], ["Si", 0.0039, 0.498, 0.0804], ["Si", 0.2408, 0.7584, 0.0841], ["Si", 0.5041, 0.9985, 0.0823], ["Si", 0.7497, 0.2468, 0.0838], ["Si", 0.5013, 0.4989, 0.0826], ["Si", 0.7433, 0.7493, 0.0829], ["Si", 0.1311, 0.3748, 0.0348], ["Si", 0.3828, 0.1255, 0.0409], ["Si", 0.1207, 0.8756, 0.0382], ["Si", 0.3719, 0.6362, 0.0478], ["Si", 0.62, 0.362, 0.0419], ["Si", 0.8678, 0.1191, 0.0419], ["Si", 0.6272, 0.8751, 0.0389], ["Si", 0.8603, 0.6166, 0.0433], ["Si", 0.9663, 0.2638, 0.0015], ["Si", 0.274, 0.988, 0.0011], ["Si", 0.9571, 0.7669, 0.0054], ["Si", 0.2809, 0.509, 0.0011], ["Si", 0.5398, 0.2075, 0.9973], ["Si", 0.7562, 0.9913, 0.9943], ["Si", 0.468, 0.7757, 0.0037], ["Si", 0.7588, 0.4661, 0.0014], ["O", 0.2076, 0.2242, 0.6205], ["Ge", 0.6098, 0.1355, 0.5813], ["O", 0.1511, 0.2844, 0.9091], ["O", 0.0643, 0.5392, 0.8994], ["Ge", 0.678, 0.4895, 0.5075], ["O", 0.0798, 0.3911, 0.8342], ["Ge", 0.1057, 0.6465, 0.9356], ["O", 0.8394, 0.7763, 0.4463], ["O", 0.4359, 0.2967, 0.8782], ["Si", 0.1565, 0.3327, 0.4963], ["O", 0.8696, 0.3725, 0.9863], ["Si", 0.2627, 0.2472, 0.6652], ["O", 0.5799, 0.4581, 0.4653], ["O", 0.18, 0.4783, 0.5055], ["O", 0.0435, 0.4923, 0.7162], ["O", 0.5835, 0.1538, 0.529], ["Ge", 0.2906, 0.9265, 0.5293], ["O", 0.3167, 0.7819, 0.5514], ["O", 0.6712, 0.2407, 0.8834], ["Ge", 0.3787, 0.7325, 0.5976], ["O", 0.2375, 0.0798, 0.9632], ["Ge", 0.5464, 0.4792, 0.7857], ["O", 0.1023, 0.8479, 0.8423], ["O", 0.7846, 0.876, 0.642], ["O", 0.2372, 0.301, 0.4558], ["Ge", 0.8965, 0.2123, 0.6109], ["Ge", 0.8267, 0.983, 0.4941], ["Ge", 0.1344, 0.6059, 0.4785], ["O", 0.3926, 0.6835, 0.6957], ["Si", 0.0024, 0.6207, 0.6969], ["O", 0.4855, 0.3353, 0.7682], ["O", 0.5631, 0.4587, 0.8372], ["Si", 0.5344, 0.2079, 0.9013], ["Si", 0.8503, 0.9885, 0.6672], ["O", 0.2106, 0.0203, 0.5635], ["Ge", 0.7449, 0.5922, 0.723], ["O", 0.3097, 0.1177, 0.6835], ["O", 0.2117, 0.4116, 0.7659], ["O", 0.7973, 0.5942, 0.5017], ["O", 0.3795, 0.339, 0.6626], ["O", 0.5015, 0.8519, 0.8284], ["Ge", 0.0457, 0.3856, 0.8857], ["O", 0.036, 0.565, 0.4396], ["O", 0.9983, 0.29, 0.7577], ["O", 0.9214, 0.8778, 0.8962], ["O", 0.1255, 0.0517, 0.732], ["O", 0.1177, 0.7162, 0.6958], ["Si", 0.8823, 0.2089, 0.7731], ["O", 0.2128, 0.9138, 0.4824], ["O", 0.7524, 0.4804, 0.6855], ["Si", 0.2708, 0.0433, 0.7238], ["Si", 0.4433, 0.4408, 0.8664], ["Ge", 0.8573, 0.2575, 0.4977], ["O", 0.4122, 0.4513, 0.9828], ["O", 0.6026, 0.9793, 0.5921], ["O", 0.0518, 0.8475, 0.7677], ["O", 0.6477, 0.7089, 0.707], ["O", 0.7359, 0.0698, 0.6823], ["Si", 0.5495, 0.0441, 0.4974], ["Ge", 0.4811, 0.173, 0.7731], ["O", 0.1612, 0.2988, 0.6963], ["Ge", 0.2623, 0.77, 0.6837], ["O", 0.0101, 0.3043, 0.4895], ["Si", 0.5151, 0.3112, 0.6446], ["O", 0.9309, 0.9974, 0.454], ["O", 0.3388, 0.1009, 0.7638], ["O", 0.7407, 0.5846, 0.6043], ["O", 0.8914, 0.3444, 0.8886], ["Ge", 0.8302, 0.5019, 0.6394], ["O", 0.5312, 0.8986, 0.6744], ["O", 0.9051, 0.3604, 0.6309], ["O", 0.8886, 0.6649, 0.7262], ["O", 0.7515, 0.9937, 0.943], ["O", 0.7664, 0.3634, 0.5234], ["O", 0.0383, 0.7002, 0.5068], ["O", 0.1445, 0.7903, 0.9164], ["O", 0.2754, 0.8, 0.6315], ["O", 0.6435, 0.1039, 0.9966], ["O", 0.4995, 0.0632, 0.8927], ["O", 0.643, 0.6438, 0.4249], ["O", 0.5188, 0.2414, 0.949], ["O", 0.8611, 0.8558, 0.5244], ["O", 0.5138, 0.6975, 0.964], ["Ge", 0.1237, 0.1401, 0.9318], ["O", 0.2289, 0.5893, 0.9628], ["Ge", 0.8833, 0.7241, 0.4951], ["O", 0.58, 0.4259, 0.6238], ["O", 0.83, 0.2431, 0.8179], ["Si", 0.6733, 0.1738, 0.7099], ["O", 0.408, 0.577, 0.599], ["O", 0.6082, 0.2704, 0.6803], ["O", 0.2847, 0.8094, 0.7902], ["O", 0.6693, 0.9608, 0.4862], ["O", 0.7729, 0.2339, 0.7403], ["O", 0.2547, 0.6898, 0.4565], ["O", 0.3703, 0.8797, 0.9866], ["Ge", 0.1891, 0.4866, 0.8122], ["O", 0.9317, 0.9348, 0.704], ["Si", 0.8095, 0.9774, 0.8986], ["O", 0.1129, 0.0267, 0.895], ["O", 0.5509, 0.114, 0.8163], ["Si", 0.0068, 0.9718, 0.7451], ["O", 0.851, 0.1154, 0.5224], ["O", 0.3897, 0.8776, 0.4287], ["O", 0.5029, 0.086, 0.4524], ["O", 0.9344, 0.0823, 0.6403], ["Si", 0.1421, 0.7818, 0.801], ["O", 0.9823, 0.674, 0.9669], ["O", 0.3012, 0.9001, 0.713], ["Ge", 0.5605, 0.9877, 0.8498], ["O", 0.6746, 0.5032, 0.9612], ["O", 0.1271, 0.633, 0.8031], ["O", 0.7457, 0.2054, 0.5947], ["O", 0.5501, 0.7483, 0.607], ["O", 0.8691, 0.106, 0.8825], ["O", 0.4413, 0.967, 0.5188], ["O", 0.7685, 0.2191, 0.4541], ["Ge", 0.5189, 0.5402, 0.9542], ["Ge", 0.6259, 0.8765, 0.632], ["Ge", 0.5769, 0.5615, 0.5958], ["Si", 0.1027, 0.3701, 0.7347], ["O", 0.5681, 0.1041, 0.7353], ["O", 0.921, 0.0632, 0.7721], ["O", 0.4957, 0.2045, 0.6102], ["O", 0.006, 0.2052, 0.5724], ["O", 0.8763, 0.3937, 0.4195], ["O", 0.2188, 0.2574, 0.5331], ["O", 0.8715, 0.8802, 0.9926], ["O", 0.6914, 0.5163, 0.7662], ["O", 0.706, 0.9393, 0.8646], ["O", 0.1121, 0.1268, 0.4242], ["O", 0.3188, 0.4859, 0.8434], ["O", 0.9539, 0.601, 0.6507], ["O", 0.5737, 0.54, 0.5428], ["O", 0.4699, 0.5281, 0.9047], ["Ge", 0.1627, 0.1716, 0.5735], ["Si", 0.8125, 0.235, 0.8673], ["Ge", 0.509, 0.788, 0.714], ["O", 0.4522, 0.6119, 0.7817], ["Si", 0.0683, 0.8861, 0.8879], ["Ge", 0.4411, 0.7766, 0.7853], ["O", 0.9976, 0.1742, 0.9624]]}, "definitions": "The barrier for holes is the channel's valence edge less the insulator's, and that for electrons is the insulator's conduction edge less the channel's. By our own rule, the glass's valence edge passes over one filled level for every 20 anions, which in oxides usually puts it 0.2 to 0.7 eV under the highest, and with nitrogen can put it further. Its conduction edge passes over up to as many empty levels that are spread over fewer than ten atoms.", "notes_on_the_results": {"why_null": "Most of this design's stacks have no gap, so charge can cross their interfaces and pin the line-up. The mean barriers are left null, as are those of each stack with no gap."}, "run_times": ["r²SCAN and HSE06 on the channel's crystal in our DFT code (8 atoms): 26 s on 16 vCPUs (Intel Xeon).", "melt, quench and vibrations of the glass with PET-MAD, 6 runs (114 atoms): 2,387 to 2,602 s each on 4 vCPUs (AMD EPYC).", "r²SCAN relaxation of the glass in our DFT code, 6 runs (114 atoms): 89 to 183 s each on 16 vCPUs (AMD EPYC).", "levels of the glass in our DFT code, once with HSE06 and twice with dielectric-dependent PBE0, 6 runs (114 atoms): 333 to 648 s each on 16 vCPUs (AMD EPYC, Intel Xeon).", "melt and quench of the insulator on the channel with PET-MAD, 10 runs (230 atoms): 925 to 3,990 s each on 16 vCPUs (AMD EPYC).", "r²SCAN relaxation of the stack in our DFT code, 10 runs (230 atoms): 112 to 563 s each on 16 vCPUs (AMD EPYC, Intel Xeon)."]}